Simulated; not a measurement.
{"formula": "CsAs2Se4", "space_group": "P-1", "property": "refractive index and optical absorption", "method": {"name": "r²SCAN+rVV10 by independent particles, moved to HSE06's gap, without excitons, local fields, phonons or spin–orbit coupling", "program": "dft", "known_error": "In our tests on 54 crystals with direct gaps over 1.2 eV, it missed the refractive index measured below the gap by 3% on average, while Abbe numbers were about a quarter too high, and absorption near the edge was often only half the measured."}, "notes": ["The onsets share the error of HSE06's gap. In our tests on 150 semiconductors to which it gave 1 to 4 eV, HSE06 missed the measured gap by 0.3 eV on average, and was up to about 1 eV too narrow in ionic ones.", "Coordinates of k are in the reciprocal axes of the conventional cell.", "The remaining notes are on the crystal's structure and ground state.", "The gap in r²SCAN+rVV10 is typically 20 to 30% too narrow, by our tests."], "structure": {"cell": {"a": 6.628, "b": 6.544, "c": 9.739, "alpha": 88.89, "beta": 99.5, "gamma": 104.27}, "sites": [["Cs", "2i", 0.1666, 0.3277, 0.4334], ["As", "2i", 0.1843, 0.3552, 0.9515], ["As", "2i", 0.4011, 0.9002, 0.1728], ["Se", "2i", 0.0673, 0.8183, 0.2555], ["Se", "2i", 0.1581, 0.707, 0.9046], ["Se", "2i", 0.4154, 0.9103, 0.5918], ["Se", "2i", 0.479, 0.4178, 0.7894]], "relaxed_in": "r²SCAN+rVV10", "starting_structure": "a guess, made by putting other elements into another crystal's structure, and relaxing or resizing it with learned potentials"}, "values": {"refractive_index_at_long_wavelengths": 3.04, "electronic_permittivity": 9.22, "refractive_index_at_589_nm": 3.92, "refractive_index_at_589_nm_by_polarisation": {"at 24° from b": 2.87, "at 28° from c": 4.3, "at 19° from a": 4.41}, "birefringence_at_long_wavelengths": 0.755, "birefringence_at_589_nm": 1.535, "abbe_number": null, "onset_of_direct_absorption_at_1_per_μm_eV": 2.14, "onset_above_band_gap_eV": 0.2, "onset_of_direct_absorption_at_10_per_μm_eV": 2.26, "direct_absorption_at_589_nm_per_μm": 0, "efficiency_of_an_ideal_solar_cell_0.5_μm_thick_by_direct_absorption_percent": 17.6}, "ground_state": {"method": "r²SCAN+rVV10", "program": "dft", "energy_above_hull_meV_per_atom": 6, "magnetic_order": "none"}, "notes_on_the_results": {"notes": ["Every transition is moved up by 0.46 eV, which makes the least direct gap 2.14 eV, as in HSE06. The band gap in HSE06 is 1.94 eV, and without phonons nothing is absorbed between the two.", "The transition across r²SCAN+rVV10's least direct gap, at a point near k = (−0.13, 0.52, 0.36), is allowed: its Kane energy 2|p|²/m is 1.10 eV, as a mean over polarisations.", "Some polarisation reaches 1 per μm at 2.14 eV, and at 2.25 eV all of them do, a spread of 0.11 eV. The first polarisation lies at 32° from a and the last at 12° from b, 90° apart.", "Up to 9 eV, the mean ε₂, smoothed by 0.1 eV, has a peak of 15 at 3.0 eV.", "The mean index rises by 0.6156 from 656 to 486 nm, for an Abbe number of 4.8, which doesn't count, since the crystal absorbs at or near those wavelengths.", "Sunlight (AM1.5G) offers 16.0 mA/cm² above the band gap of 1.94 eV, of which a film 500 nm thick on a mirror, with no reflection at its front, absorbs 11.7 by direct transitions. With only the radiative loss of a perfect absorber with that gap, a film's efficiency would be 17.6%."]}, "run_times": {"this_property": ["HSE06 single point with band energies (14 atoms, 40 k-points, bands at 10 k-points): 35 s on 32 vCPUs (Intel Xeon).", "r²SCAN+rVV10 single point with independent-particle optics (14 atoms, 48 k-points, 24-point k-mesh for the optics, 175 bands, k·p interpolation between the k-points): 35 s on 16 vCPUs (Intel Xeon).", "r²SCAN+rVV10 single point with independent-particle optics (14 atoms, 48 k-points, 1 k-point for the optics, 27 empty bands): 26 s on 16 vCPUs (Intel Xeon).", "Together these used 35 vCPU-minutes."]}}